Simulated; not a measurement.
{"material": "amorphous SiO₂/largely crystalline HfO₂ with an oxide layer of 50% Ga and 50% Sn, at 3.6×10¹⁴ cations/cm²", "family": "thinner and thicker dipole layers between amorphous silica and largely crystalline hafnia", "design": {"dopant": "Sn", "codopant": "Ga", "share": 50, "cations": 4}, "added_cations_1e14_per_cm2": {"Ga": 1.81, "Sn": 1.81}, "method": "Learned potentials made this structure. NEP89 quenched the two films, and PET-MAD relaxed them, and then, with every mass set to 25 u, melted the middle of the stack at 5000 K, held it at 3200 K for 4.5 ps, cooled it to 1400 K in 9 ps and then to 100 K, and relaxed it. r²SCAN at 500 eV (PAW, Γ point, dipole correction) then relaxed it for up to 12 steps, towards 0.12 eV/Å. Atoms tagged 0 stayed where the potentials put them, and those tagged 2 moved as one body. The undoped stacks' and crystalline oxides' values were calculated beforehand in the DFT code, with the same PAW files. A threshold shift is the vacuum step of a blank, which is the same stack with a layer of HfO₂, less this stack's. The blank's layer has as many cations as this one. What HSE06 adds to the blank is taken from a blank with eight. No cell was tested for whether bonds still join the silica to the hafnia.", "check_against_measurements": "At this dose the method failed its check. With La, Al and Y, mean shifts from the blank were 0.165 V off, where predicting no shift gives 0.166, though the three came out in the measured order. From the stack with no layer, which wasn't the check's zero, they were 0.05 V off. The measured values were interpolated or scaled from other doses, and the other elements and quantities are unchecked at this one. No measured shift was compared for Ga. No measured shift was compared for Sn.", "limits": "There is no silicon channel, gate metal or fixed charge, and the layer was put at the interface by hand. The potentials have no explicit long-range electrostatics. PET-MAD's energies favour large dipoles more than r²SCAN's do, so it probably exaggerates differences between layers. The slab's free faces can set its gap. The melt's height is fixed by an assumed volume for each oxide, which the added thickness mostly repeats.", "note": "This is one small glass. Its step scatters from glass to glass by 0.6 to 1.2 V, depending on the layer, so only the mean of many is a prediction. A state's shares are as the DFT code divides it among the atoms, and another division would give other shares.", "zero_of_the_shifts": "The blank only adds HfO₂ to HfO₂, which should shift nothing, yet its vacuum step lies 0.21 ± 0.05 V from that of the stack with no layer, for an unknown cause. So the zero of these shifts is unsure by about that much, and those from the blank were mostly more negative than the measured ones.", "threshold_shift_of_all_cells_V": {"mean": 0.028, "standard_error": 0.079, "cells": 119, "mean_from_the_stack_with_no_layer": 0.277}, "r2SCAN": {"vacuum_step_hafnia_less_silica_eV": -1.451, "slab_gap_eV": 3.726, "highest_filled_state_shares": {"O": 0.96, "Si": 0.0, "Hf": 0.04, "Sn": 0.0, "Ga": 0.0}, "lowest_empty_state_shares": {"O": 0.58, "Si": 0.01, "Hf": 0.21, "Sn": 0.19, "Ga": 0.02}, "threshold_shift_V": 0.792, "largest_force_left_eV_per_angstrom": 0.421, "dopants": {"Ga": {"effective_coordination_number": 3.81, "oxygen_bond_angstrom": 1.857, "share_of_its_oxygens_on_Si": 0.38, "share_of_its_oxygens_on_Hf": 0.62}, "Sn": {"effective_coordination_number": 5.12, "oxygen_bond_angstrom": 2.04, "share_of_its_oxygens_on_Si": 0.18, "share_of_its_oxygens_on_Hf": 0.82}}, "Si_O_Si_bridges": 43, "oxygens_on_one_Si": 10, "O_O_bonds": 0}, "structure_from_the_learned_potentials": {"cell_angstrom": [10.5, 10.5, 27.0], "elements": "O O Si O O Si O O O O Si Si O Si O O Si Si Si O Si O O O Si Si O O O O Si Si O O O O Si O O O O O Si O Si Si O Si O O O O Si O O O O O O O O Si O Si Si Si O O Si O O O O O Hf O O O O O O Hf Hf Hf Hf O Hf Hf O O O O O O O Hf O Hf O O O O O O Hf O Hf Hf O O Hf O Hf O O O O O Hf Hf Hf O O Hf O O O Hf O O O Hf Hf O O Hf O O O O Hf Hf O O O O O Sn Ga O Ga O O O Sn", "tags": "10011100110111100111001010010100011010000001010000110001011001111111010121122121211112211111222221211221122211222122111111112222111221221211222211111111111", "positions_angstrom": [[0.548, 6.664, 9.958], [4.109, 6.675, 7.211], [1.584, 4.051, 7.735], [9.043, 10.319, 12.039], [6.482, 6.249, 11.195], [1.366, 5.416, 10.579], [2.352, 7.379, 5.458], [8.678, 5.124, 7.352], [3.559, 2.344, 9.583], [9.122, 3.523, 9.454], [1.629, 8.667, 6.179], [7.621, 6.88, 12.189], [0.628, 8.137, 12.183], [1.471, 9.229, 9.222], [6.451, 10.349, 11.777], [1.655, 8.47, 7.805], [7.398, 9.168, 8.268], [2.1, 8.839, 11.983], [7.867, 0.029, 10.962], [2.433, 2.992, 11.866], [3.836, 0.393, 6.036], [2.869, 3.189, 7.267], [4.501, 5.898, 13.72], [0.127, 3.354, 7.57], [3.155, 6.373, 12.91], [7.943, 5.652, 5.988], [7.91, 9.407, 5.168], [10.455, 9.097, 9.804], [6.96, 10.434, 7.347], [2.437, 8.639, 10.398], [5.672, 6.67, 7.631], [6.789, 10.482, 5.727], [5.194, 10.15, 5.486], [1.914, 0.286, 9.101], [2.077, 10.381, 12.443], [5.534, 3.272, 6.393], [10.282, 7.813, 10.816], [0.074, 8.82, 5.691], [6.182, 8.06, 8.327], [6.534, 6.389, 6.3], [7.602, 4.289, 5.115], [2.514, 9.981, 5.784], [3.943, 3.288, 6.037], [4.308, 0.025, 10.338], [9.007, 8.393, 5.893], [4.929, 0.482, 11.784], [3.984, 0.674, 7.642], [2.973, 6.073, 6.205], [8.116, 2.613, 7.018], [3.692, 1.853, 5.282], [0.337, 4.822, 11.667], [1.762, 4.441, 9.339], [9.042, 3.619, 7.866], [3.614, 4.779, 5.383], [7.008, 1.477, 5.082], [4.567, 4.426, 10.701], [8.846, 6.849, 5.341], [2.687, 5.915, 11.434], [6.928, 8.092, 12.956], [8.65, 8.45, 7.492], [5.913, 5.393, 8.599], [3.455, 0.811, 9.16], [7.793, 1.453, 10.239], [8.322, 2.904, 10.697], [3.804, 3.032, 11.024], [6.006, 5.011, 10.251], [8.804, 7.354, 11.189], [7.037, 3.862, 10.744], [7.038, 2.917, 5.852], [7.797, 9.476, 9.764], [1.665, 5.462, 6.956], [4.872, 2.092, 11.836], [0.124, 5.975, 21.912], [8.62, 5.922, 18.295], [4.996, 6.205, 15.628], [7.764, 7.716, 19.903], [5.044, 0.721, 20.098], [0.337, 4.914, 15.945], [7.808, 2.464, 21.857], [3.606, 9.612, 18.275], [0.118, 2.475, 21.917], [2.238, 0.832, 14.183], [4.56, 9.353, 16.534], [9.199, 6.044, 15.17], [6.516, 9.724, 13.935], [0.117, 9.478, 21.918], [6.516, 4.216, 21.484], [7.402, 7.623, 17.856], [0.412, 10.393, 14.764], [3.378, 2.413, 14.652], [0.652, 9.991, 17.503], [8.369, 7.533, 16.137], [7.764, 4.213, 19.899], [7.808, 9.461, 21.863], [5.043, 4.221, 20.094], [1.266, 7.726, 21.489], [10.293, 0.723, 20.1], [2.222, 0.55, 17.824], [2.514, 7.732, 19.902], [3.816, 2.156, 18.136], [8.654, 9.498, 17.999], [7.764, 0.712, 19.905], [5.043, 7.724, 20.096], [5.776, 8.115, 15.395], [6.804, 2.082, 15.498], [10.291, 7.725, 20.102], [3.928, 2.471, 20.384], [6.514, 7.716, 21.487], [5.808, 0.345, 15.724], [1.522, 2.287, 16.819], [1.264, 0.726, 21.492], [7.813, 5.96, 21.858], [9.179, 2.47, 20.386], [8.307, 4.4, 15.994], [5.367, 2.469, 21.912], [2.559, 9.477, 21.862], [0.576, 2.164, 13.796], [9.235, 2.995, 18.181], [7.45, 4.275, 17.816], [9.875, 9.277, 16.15], [1.852, 6.315, 15.796], [7.255, 1.32, 13.717], [5.654, 3.749, 15.992], [10.22, 3.05, 16.51], [2.515, 4.224, 19.898], [2.564, 5.976, 21.853], [2.562, 2.479, 21.86], [9.181, 5.97, 20.385], [9.291, 2.642, 11.99], [3.483, 7.514, 16.172], [8.396, 9.83, 14.84], [9.177, 9.472, 20.389], [6.513, 0.716, 21.489], [6.95, 2.016, 17.559], [5.371, 5.969, 21.908], [3.931, 5.972, 20.38], [3.352, 5.067, 16.497], [10.293, 4.22, 20.1], [6.174, 6.018, 17.399], [6.136, 9.291, 17.933], [1.269, 4.223, 21.487], [3.927, 9.473, 20.387], [5.366, 9.469, 21.915], [2.514, 0.73, 19.905], [8.336, 5.999, 13.413], [3.18, 8.004, 12.873], [2.996, 0.01, 15.928], [3.656, 3.108, 16.434], [7.229, 0.293, 18.131], [4.578, 10.414, 13.279], [0.637, 3.175, 12.25], [8.933, 1.874, 15.556], [1.972, 5.918, 13.952], [0.268, 7.524, 15.609], [9.348, 0.91, 13.712]]}, "structure_after_r2SCAN": {"cell_angstrom": [10.5, 10.5, 27.0], "elements": "O O Si O O Si O O O O Si Si O Si O O Si Si Si O Si O O O Si Si O O O O Si Si O O O O Si O O O O O Si O Si Si O Si O O O O Si O O O O O O O O Si O Si Si Si O O Si O O O O O Hf O O O O O O Hf Hf Hf Hf O Hf Hf O O O O O O O Hf O Hf O O O O O O Hf O Hf Hf O O Hf O Hf O O O O O Hf Hf Hf O O Hf O O O Hf O O O Hf Hf O O Hf O O O O Hf Hf O O O O O Sn Ga O Ga O O O Sn", "tags": "10011100110111100111001010010100011010000001010000110001011001111111010121122121211112211111222221211221122211222122111111112222111221221211222211111111111", "positions_angstrom": [[0.356, 6.752, 9.759], [4.109, 6.675, 7.211], [1.584, 4.051, 7.735], [8.75, 10.488, 12.023], [6.097, 6.395, 11.145], [1.179, 5.531, 10.417], [2.352, 7.379, 5.458], [8.678, 5.124, 7.352], [3.223, 2.339, 9.611], [9.008, 3.438, 9.448], [1.629, 8.667, 6.179], [7.405, 6.91, 11.982], [0.191, 8.2, 12.035], [1.311, 9.283, 9.159], [6.179, 10.209, 11.625], [1.655, 8.47, 7.805], [7.398, 9.168, 8.268], [1.657, 8.942, 12.013], [7.594, 0.124, 10.93], [2.216, 3.02, 11.984], [3.836, 0.393, 6.036], [2.869, 3.189, 7.267], [4.138, 5.968, 13.582], [0.127, 3.354, 7.57], [2.789, 6.424, 12.805], [7.943, 5.652, 5.988], [7.91, 9.407, 5.168], [10.262, 9.171, 9.636], [6.96, 10.434, 7.347], [2.156, 8.798, 10.467], [5.672, 6.67, 7.631], [6.789, 10.482, 5.727], [5.194, 10.15, 5.486], [1.732, 0.327, 8.922], [1.599, 10.475, 12.524], [5.534, 3.272, 6.393], [9.992, 7.861, 10.591], [0.074, 8.82, 5.691], [6.182, 8.06, 8.327], [6.534, 6.389, 6.3], [7.602, 4.289, 5.115], [2.514, 9.981, 5.784], [3.943, 3.288, 6.037], [4.09, 0.01, 10.2], [9.007, 8.393, 5.893], [4.679, 0.397, 11.656], [3.984, 0.674, 7.642], [2.973, 6.073, 6.205], [8.116, 2.613, 7.018], [3.692, 1.853, 5.282], [0.086, 4.928, 11.426], [1.704, 4.49, 9.309], [9.042, 3.619, 7.866], [3.614, 4.779, 5.383], [7.008, 1.477, 5.082], [4.398, 4.368, 10.666], [8.846, 6.849, 5.341], [2.481, 6.025, 11.279], [6.947, 8.076, 12.984], [8.65, 8.45, 7.492], [5.913, 5.393, 8.599], [3.264, 0.84, 9.068], [7.397, 1.602, 10.344], [8.111, 2.999, 10.699], [3.553, 3.02, 11.032], [5.8, 5.073, 10.242], [8.494, 7.364, 10.853], [6.951, 4.083, 10.791], [7.038, 2.917, 5.852], [7.767, 9.629, 9.715], [1.665, 5.462, 6.956], [4.583, 2.01, 11.795], [-0.611, 6.135, 21.613], [7.997, 6.107, 18.026], [4.484, 6.257, 15.539], [7.029, 7.876, 19.604], [4.309, 0.881, 19.799], [-0.221, 5.189, 15.715], [7.074, 2.624, 21.559], [2.935, 9.767, 17.993], [-0.616, 2.635, 21.618], [1.721, 1.165, 14.077], [3.945, 9.429, 16.312], [8.711, 6.288, 14.857], [6.112, 9.658, 13.842], [-0.618, 9.638, 21.619], [5.781, 4.375, 21.186], [6.801, 7.799, 17.543], [-0.176, 10.818, 14.644], [3.508, 2.332, 14.71], [0.032, 10.187, 17.342], [7.951, 7.76, 15.92], [7.029, 4.373, 19.601], [7.074, 9.621, 21.564], [4.308, 4.38, 19.796], [0.531, 7.886, 21.19], [9.559, 0.883, 19.802], [1.617, 0.727, 17.547], [1.779, 7.892, 19.603], [3.206, 2.298, 17.944], [8.018, 9.688, 17.737], [7.029, 0.872, 19.606], [4.308, 7.884, 19.798], [5.356, 8.142, 15.313], [5.769, 2.169, 15.099], [9.557, 7.885, 19.803], [3.193, 2.631, 20.085], [5.78, 7.876, 21.189], [5.233, 0.304, 15.481], [1.05, 2.513, 16.479], [0.529, 0.885, 21.193], [7.078, 6.12, 21.559], [8.444, 2.63, 20.088], [7.743, 4.79, 15.714], [4.632, 2.629, 21.613], [1.825, 9.637, 21.564], [0.311, 2.686, 13.942], [8.607, 3.161, 17.777], [6.855, 4.436, 17.462], [9.357, 9.448, 15.948], [1.307, 6.522, 15.492], [6.603, 1.364, 13.5], [5.09, 4.1, 15.929], [9.643, 3.298, 16.113], [1.78, 4.384, 19.6], [1.83, 6.136, 21.554], [1.827, 2.639, 21.562], [8.446, 6.13, 20.087], [9.056, 2.752, 12.026], [2.961, 7.636, 15.929], [7.88, 10.124, 14.779], [8.442, 9.632, 20.09], [5.778, 0.876, 21.19], [6.258, 2.129, 17.104], [4.636, 6.129, 21.61], [3.197, 6.132, 20.082], [2.723, 5.27, 16.373], [9.558, 4.38, 19.802], [5.539, 6.216, 17.313], [5.481, 9.446, 17.726], [0.534, 4.383, 21.188], [3.192, 9.633, 20.089], [4.631, 9.629, 21.617], [1.78, 0.89, 19.607], [8.158, 5.881, 13.021], [2.638, 8.044, 12.947], [2.393, 0.132, 15.675], [3.052, 3.356, 16.342], [6.57, 0.461, 17.79], [4.249, 10.219, 13.053], [0.401, 3.45, 12.312], [8.224, 2.37, 15.121], [1.581, 5.815, 13.739], [-0.183, 7.796, 15.183], [8.732, 1.19, 13.603]]}, "run_times": ["melt and quench of 2 cells with the learned potential PET-MAD, 64 runs (155 atoms): 1,915 to 4,981 s each on 4 vCPUs (AMD EPYC, Intel Xeon).", "r²SCAN relaxation, 128 runs (155 atoms): 108 to 999 s each on 16 vCPUs (AMD EPYC, Intel Xeon).", "HSE06 single point, 4 runs (155 atoms): 549 to 798 s each on 16 vCPUs (AMD EPYC, Intel Xeon)."]}